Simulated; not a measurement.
{"formula": "KIrO3", "space_group": "Pn-3", "property": "orbital make-up of the electronic states", "method": {"name": "r²SCAN, with Löwdin's projections of the states", "program": "our DFT code", "known_error": "In our tests on 61 crystals, our DFT code and VASP agreed within 0.05 eV on a centre and 1 point on a share nine times in ten, but another choice of orbitals often changes a share by 10 to 60% of itself, and typically moves a centre by 0.1 eV, or by 0.3 for an early metal's d and 0.7 for a metal's p."}, "notes": ["Our DFT code projects the states on free atoms' orbitals, made orthogonal by Löwdin's method, and our own script averages over energy, so counts and shares are approximate.", "A shell's centre is the mean energy of the middle 80% of its filled states, over all its element's atoms, and its marks are the means around their 10% and 90% points. Its count includes its share of the bonds, so a formally empty shell has one too.", "What a shell has below the lowest energy that is counted, as in the 2s bands of N, O and F, is left out, so its count can be short.", "Energies are from the Fermi level, and states are counted down to −12 eV, or −17 for K 3p. A shell may have gaps between its marks, so its centre is a mean and needn't be a level. Weight in a distant band can pull a mark far out, and the centre too.", "Densities of states are of both spins, and are converged to about 5%, except beside narrow peaks and in dips. Those at the Fermi level are averaged over about 0.1 eV, so beside a steep edge they take in its tail.", "The empty d shell of K isn't projected on, though those of Ca, Sr and Ba are. So the other atoms' figures take in part of that weight, and can read up to about a fifth higher than they would beside one of those three.", "The rest of the states lies in shells that aren't named, such as most elements' outer s, or in no orbital, as between the atoms. Most metals' empty p shells aren't projected on, so their neighbours' counts and shares take in part of that weight.", "These states are calculated without spin–orbit coupling, which would split Ir 5d.", "The remaining notes are on the crystal's structure and ground state.", "Without a U, r²SCAN can turn an insulating oxide or halide with moments into a metal.", "The magnetic orders were compared without spin–orbit coupling, which is strong on Ir, and can change which is lowest.", "r²SCAN can give a metal moments that are too large, or that the real one lacks, and can choose the wrong order."], "caution": "The crystal's structure or ground state is in some doubt; see the notes after the results.", "values": {"filled_shells": {"K 3p": {"electrons_per_atom": 6.0, "centre_eV": -13.36, "lower_mark_eV": -13.9, "upper_mark_eV": -12.8}, "Ir 5d": {"electrons_per_atom": 6.4, "centre_eV": -4.34, "lower_mark_eV": -7.7, "upper_mark_eV": -0.6}, "O 2p": {"electrons_per_atom": 4.9, "centre_eV": -4.11, "lower_mark_eV": -7.3, "upper_mark_eV": -1.3}}, "states_at_the_fermi_level_per_eV_per_atom": 0.29, "mean_states_per_eV_per_atom_in_ranges_from_the_fermi_level": {"−1.5 to 0 eV": 0.52, "−0.3 to 0 eV": 0.25, "0 to 0.3 eV": 0.46, "0 to 1.5 eV": 0.27}, "shares_at_the_fermi_level_percent": {"Ir 5d": 51, "O 2p": 46, "the rest": 3}, "states_at_the_fermi_level_per_eV_per_atom_of_its_element": {"Ir 5d": 0.74, "O 2p": 0.23}}, "structure": {"origin_choice": 2, "cell": {"a": 9.457}, "sites": [["K", "4b", 0, 0, 0], ["K", "8e", 0.4043, 0.4043, 0.4043], ["Ir", "12g", 0.0917, 0.75, 0.25], ["O", "12f", 0.6121, 0.25, 0.25], ["O", "24h", 0.0461, 0.0972, 0.7464]], "relaxed_in": "r²SCAN", "starting_structure": "a calculated one from the Materials Project"}, "ground_state": {"method": "r²SCAN", "program": "our DFT code", "energy_above_hull_meV_per_atom": 0, "magnetic_order": "antiferromagnetic"}, "notes_on_the_results": {"notes": ["Within 1.5 eV of the Fermi level the density of states, per eV and atom and averaged over about 0.1 eV, is highest (0.93) at −0.75 eV. It stays above half of that from −1.08 to −0.38 eV. Within 1.5 eV of the Fermi level it is lowest (0.000) at the upper end of that range.", "The remaining notes are on the crystal's structure and ground state.", "An estimate puts this formula's other structure higher. It rests on a stored DFT result in our DFT code's r²SCAN.", "Spin–orbit coupling takes the ground state's density of states at the Fermi level from 0.29 to 0.42 per eV per atom.", "By the formula's charges, its Ir has four 5d electrons, and in an octahedron spin–orbit coupling usually leaves such an ion with no moment (J = 0). So the real crystal may well have no moments on Ir, and no order of them. In our tests K₂OsBr₆ and Ba₂YIrO₆ kept their moments even with the coupling, though both are really non-magnetic (Warzanowski et al., doi:10.1103/PhysRevB.108.125120, 2023; and Hammerath et al., arXiv:1707.06027, 2017).", "Spin–orbit coupling takes the ground state's largest spin moment from 0.45 to 0.30 μB."]}, "run_times": {"this_property": ["Our DFT code, r²SCAN single point with density of states (120 atoms, 36 k-points, 175-point k-mesh for the density of states, spin-polarised): 47 min on 16 vCPUs (Intel Xeon)."]}}